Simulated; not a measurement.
{"series": "Ru(tmm)(CO)3* → Ru(CH2C(CH)CH2)(CO)3* + H* (tmm is trimethylenemethane, C4H6) on RuAl(100)", "what_changes": "the layer that covers the face", "about": "These values are gathered from the members' own records, and the series may have further members that aren't given here. A pair of members is compared in the methods that have both. The methods disagree on it if two put it in opposite orders, each by more than any stated margin, and it's otherwise too close to tell if one is within that margin. Signs are counted likewise. A percentage is null where the mean size is within the margin. Agreement between methods doesn't show that they're right.", "quantities": [{"quantity": "the top above the free molecule, in eV", "methods_and_checks": ["Plane-wave PAW DFT. rev-vdW-DF2 made the structures and vibrations, from starts that learned potentials proposed, and r²SCAN+rVV10, optB88-vdW and RPBE are single points on those structures. optB88-vdW is close kin to rev-vdW-DF2, so their agreement shows little. RPBE has no dispersion, so it binds large fragments too weakly, to the slab and to each other. A star marks what is adsorbed. Energies are electronic, with no zero-point energy unless they say so. PET-MAD ran with D3 dispersion. A covered cell keeps its whole layer, and no barrier to getting through that is counted. Against 15 barriers of small molecules on Ru, Rh, Ir and NiAl, derived from measurements (three are those of functionals that match molecular beams, one of them RPBE), the mean absolute error was 0.41 eV (46% of the mean size) in rev-vdW-DF2, 0.50 (55%) in r²SCAN+rVV10, 0.35 (39%) in optB88-vdW and 0.16 (18%) in RPBE. On average rev-vdW-DF2 put the 7 from the gas 0.56 eV (77%) too low, the 5 splittings on the surface 0.29 eV (31%) too low and the 3 recombinations 0.28 eV (22%) too high. In rev-vdW-DF2, 29 differences between them of over 0.2 eV (0.87 on average) were 58% off, and 86% had the right sign. So rev-vdW-DF2 missed our pass mark (0.2 eV and 25%, with differences under 50% off and 85% right in sign). RPBE met it. Trends between faces are barely tested. No measured case had a halogen, a precursor or a large ligand, or was on Mo or a silicide. That check is of clean faces. Among spectators only two values were checked, water's binding among O on Ru and CO's barrier to burning among O on Rh (with 0.44 of a layer, against the measured 0.5), and the mean absolute error was 0.18 eV (20% of the mean size) in rev-vdW-DF2, 0.33 (37%) in r²SCAN+rVV10, 0.18 (21%) in optB88-vdW and 0.27 (30%) in RPBE. These are too few for a pass."], "members": [{"member": "none", "r²SCAN+rVV10": -0.2, "optB88-vdW": -0.37, "RPBE": 1.2}, {"member": "tmm*, 3 in the cell, or 1.9 a nm² (tmm is trimethylenemethane, C4H6)", "note": "Its own record lists doubts.", "rev-vdW-DF2": -0.34, "r²SCAN+rVV10": -0.3, "optB88-vdW": -0.53, "RPBE": 1.46}, {"member": "CH3CH(CH2)CH3*, 5 in the cell, or 3.1 a nm² (CH3CH(CH2)CH3 is isobutyl, C4H9)", "rev-vdW-DF2": 0.35, "r²SCAN+rVV10": 0.48, "optB88-vdW": 0.0, "RPBE": 3.14}, {"member": "C2H5*, 8 in the cell, or 5.0 a nm²", "rev-vdW-DF2": 2.14, "r²SCAN+rVV10": 2.07, "optB88-vdW": 1.96, "RPBE": 4.82}, {"member": "CH3*, 10 in the cell, or 6.2 a nm²", "note": "Its own record lists doubts.", "rev-vdW-DF2": 1.18, "r²SCAN+rVV10": 1.25, "optB88-vdW": 0.99, "RPBE": 3.12}, {"member": "Al*, 24 in the cell, or 14.9 a nm²", "note": "Its own record lists doubts.", "rev-vdW-DF2": -0.1, "r²SCAN+rVV10": -0.16, "optB88-vdW": -0.3, "RPBE": 1.21}, {"member": "H*, 26 in the cell, or 16.1 a nm²", "note": "Its own record lists doubts.", "rev-vdW-DF2": -0.93, "r²SCAN+rVV10": -1.1, "optB88-vdW": -0.99, "RPBE": 0.9}, {"member": "Ru*, 36 in the cell, or 22.3 a nm²", "note": "Its own record lists doubts.", "rev-vdW-DF2": -5.04, "r²SCAN+rVV10": -5.16, "optB88-vdW": -4.69, "RPBE": -2.41}]}]}